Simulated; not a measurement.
{"formula": "Rb2NaNi2F7", "space_group": "I4/mmm", "property": "relaxed structure and formation energy", "method": {"name": "r²SCAN+U (U = 2.4 eV on Ni)", "program": "dft", "known_error": "On oxides and halides with a U in our tests, it missed measured formation enthalpies by 0.03 eV per atom and volumes by 1% on average. Its competing phases and elements may have used any of our builds. Put on one zero, their energies agreed within 0.13 meV per atom in nine of ten, but about one magnetic run in fifty ended in another state."}, "notes": ["A learned potential took the relaxation's first steps, and DFT finished it. No distortion of lower symmetry was looked for, except any that an order of spins or orbitals brings, so the crystal may be unstable against one.", "The hull is built from a list of measured and predicted phases of these elements, in the same method. Most of those were relaxed by a learned potential and then loosely by DFT, which in a few left the potential's cell as it was.", "The energies of the metals with a U, and of O₂, F₂ and Cl₂, each have a shift that is fitted to measured formation enthalpies.", "In our tests on fluorides of Cr and Co, the method favoured the metal's higher valence by about 0.2 eV per metal atom, which bears on the energy above the hull.", "A label such as F1 counts that element's sites, in the structure's order.", "The formation energy is relative to bcc Rb, bcc Na, Ni's fitted energy and F₂'s fitted energy.", "Our list of phases has no other structure of this formula, so none was compared.", "Its gap is called direct or indirect in the zone of the magnetic cell, which is twice as large as the crystal's primitive cell and folds its bands.", "In our tests on five chlorides and bromides, the gap in r²SCAN with a U was up to 1.5 eV too narrow. We have tested no fluoride, whose gap may be several eV too narrow.", "r²SCAN+U can choose the wrong magnetic order, or give one to a crystal that really has none."], "values": {"formation_energy_eV_per_atom": -2.658, "energy_above_hull_meV_per_atom": 44, "band_gap_eV": 5.19, "gap_is_direct": false, "least_direct_gap_eV": 5.22, "density_g_per_cm3": 4.25, "volume_Å3_per_atom": 14.47, "magnetic_order": "antiferromagnetic", "kind_of_order_is_decided_in_this_method": true, "net_moment_μB_per_formula_unit": 0.0, "dimensions_of_bonding": 3, "is_polar": false, "nearest_neighbours_Å": {"Ni–F": 1.96, "Na–F": 2.75, "Rb–F": 2.84}, "neighbours": {"Rb": "9 F (4 at 2.84, 1 at 2.85 and 4 at 2.88 Å)", "Na": "12 F (8 at 2.75 and 4 at 2.84 Å) [NaF₁₂ cuboctahedron]", "Ni": "6 F (1 at 1.96 and 5 at 2.01 Å) [NiF₆ octahedron]", "F1": "2 Ni at 1.96 Å (180° apart) and 4 Na at 2.84 Å", "F2": "1 Ni at 2.01 Å and 5 Rb (4 at 2.84 and 1 at 2.85 Å)", "F3": "2 Ni at 2.01 Å (175° apart), 2 Na at 2.75 Å and 2 Rb at 2.88 Å"}, "shortest_distances_of_other_pairs_Å": {"Na–Ni": 3.45, "Rb–Ni": 3.46, "Ni–Ni": 3.92, "Rb–Na": 3.94}, "lowest_mixture_of_other_formulas": [{"formula": "RbNiF3", "space_group": "Pm-3m", "share_of_atoms": 0.833, "formation_energy_eV_per_atom": -2.649, "structure_is_by_analogy": true}, {"formula": "NaF", "space_group": "Fm-3m", "share_of_atoms": 0.167, "formation_energy_eV_per_atom": -2.962, "structure_is_from": "the Materials Project"}], "energy_above_that_mixture_meV_per_atom": 44}, "structure": {"cell": {"a": 4.017, "c": 21.52}, "sites": [["Rb", "4e", 0, 0, 0.183], ["Na", "2a", 0, 0, 0], ["Ni", "4e", 0, 0, 0.409], ["F", "2b", 0, 0, 0.5], ["F", "4e", 0, 0, 0.3156], ["F", "8g", 0, 0.5, 0.0873]], "relaxed_in": "r²SCAN+U (U = 2.4 eV on Ni)", "before_relaxation": {"source": "a calculated one from the Alexandria database", "space_group": "I4/mmm", "cell": {"a": 4.075, "c": 21.779}, "sites": [["Rb", "4e", 0, 0, 0.1834], ["Na", "2a", 0, 0, 0], ["Ni", "4e", 0, 0, 0.4088], ["F", "2b", 0, 0, 0.5], ["F", "4e", 0, 0, 0.3154], ["F", "8g", 0, 0.5, 0.0876]]}}, "notes_on_the_results": {"notes": ["Through its 12 F, Na shares faces with 4 Na and 8 Ni, and corners with 4 Na. Through its 6 F, Ni shares faces with 4 Na, and corners with 5 Ni (Ni–F–Ni 175 to 180°). That count leaves out Rb.", "The RbNiF₃ in the mixture lies 2 meV per atom below a measured form, which is in space group P6_3/mmc (COD 1526766).", "Occupations of the d shells' natural orbitals, out of 1 for each spin, with U = 2.4 eV on Ni: Ni, majority 1.00 × 3, 0.99 × 2 and minority 1.00 × 3, 0.11, 0.10."]}, "run_times": {"relaxation_and_ground_state": ["The learned potential PET-OMat, first guess at the structure, which DFT may not use (12 atoms): 6 s on 4 vCPUs (AMD EPYC).", "r²SCAN+U single point, 12 runs: from 4 s (12 atoms, 49 k-points, light settings) to 34 s (24 atoms, 32 k-points, spin-polarised, light settings) on 4 vCPUs, summing to 2.0 min.", "r²SCAN+U single point, 3 runs (24 atoms, spin-polarised): from 7 s (36 k-points, light settings) to 21 s (160 k-points) on 16 vCPUs (Intel Xeon), summing to 35 s.", "r²SCAN+U relaxation (12 atoms, 64 k-points, spin-polarised, 5 steps): 29 s on 4 vCPUs (Intel Xeon).", "r²SCAN+U relaxation (24 atoms, 32 k-points, spin-polarised, 4 steps): 17 s on 16 vCPUs (Intel Xeon).", "r²SCAN+U single point with band energies, 2 runs (24 atoms, 160 k-points, spin-polarised): 34 s (bands at 21 k-points) and 50 s (bands at 64 k-points) on 16 vCPUs (Intel Xeon).", "Together these used 47 vCPU-minutes."]}}